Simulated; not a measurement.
{"material": "amorphous Si₆₆Al₂₂La₁₂ oxide", "family": "silicate glasses and oxynitrides", "design": {"base": "Si", "second": "La", "second_percent": 12, "third": "Al", "third_percent": 22, "fourth": null, "fourth_percent": 0, "nitrogen": 0}, "nominal_atomic_percent": {"Al": 7.77, "La": 4.24, "O": 64.66, "Si": 23.32}, "method": "One cell of this glass, which learned potentials quenched from the melt and DFT then relaxed. One cell's values scatter about the glass's. Springs kept the hot anions from pairing. So fast a quench leaves more disorder than a real glass has, and the composition may really crystallise or unmix. VASP then calculated the cells in r²SCAN+rVV10 at one k-point, without spin. A cell counts as relaxed if no force is over 0.15 eV/Å. A learned potential proposes how the ions follow a strain or a field, and directions in which it slides are pinned. That can leave one cell's modulus a fifth too high. The moduli are Voigt's averages, an upper bound. Neighbours are counted within 1.32 times the cation's usual distance to its three nearest anions, and their means are over the cations. The mean bond length averages each kind of bond's median. The formation energy is from the elements' crystals and molecules, whose runs had their own cutoff and k-meshes, with no correction. The electrons' responses are plain r²SCAN's. The spectrum is of independent electrons on a finer mesh, with the empty bands raised by HSE06's shift. Tauc's line is fitted where α is 30,000 to 200,000 per cm, and no gap is given where it ends well below the cells' lowest transitions. The index is at 633 nm, from ε∞ in a finite field, with that spectrum's dispersion.", "check_against_measurements": {"summary": "Against measurements on dense films and bulk glasses of oxides and oxynitrides, this method's mean error, and its root-mean-square error in a change, were: density 1% low and 5% (45 cases); Young's modulus 18% low and 21% (29 cases); index 1% high and 3% (34 cases); dielectric constant κ 3% low and 37% (76 cases); Tauc gap 13% low and 23% (31 cases, and 1 with no value). Over amorphous materials of all sorts, they were 1% high and 2% for 50 bond lengths, and 1% high and 13% for 53 coordination numbers. No formation energy or thermal conductivity was compared.", "properties": {"density": {"bar": "met", "least_change_taken_as_resolved": "12%"}, "Young's modulus": {"bar": "missed, with an error in a change of 21% (23% among films), against a bar of 11% and 64% for predicting no change", "least_change_taken_as_resolved": "26%"}, "refractive index": {"bar": "missed, with an error in a change of 4.1% among films, against a bar of 3.5% and 19% for predicting no change", "least_change_taken_as_resolved": "7%"}, "dielectric constant κ": {"bar": "missed, with an error in a change of 37% (45% among films), against a bar of 15% and 90% for predicting no change", "least_change_taken_as_resolved": "57%"}, "Tauc gap": {"bar": "missed, with an error in a change of 23%, against a bar of 9% and 39% for predicting no change", "least_change_taken_as_resolved": "26%"}, "mean bond length": {"bar": "missed, with an error in a change of 2.7% among films, against a bar of 2% and 22% for predicting no change", "least_change_taken_as_resolved": "4%"}, "mean coordination number": {"bar": "missed, with an error in a change of 13% (15% among films), against a bar of 10% and 69% for predicting no change", "least_change_taken_as_resolved": "17%"}}}, "atoms_in_the_cell": {"Al": 7, "La": 5, "O": 64, "Si": 23}, "density_g_per_cm3": 3.196, "youngs_modulus_gpa": 87.974, "mean_coordination": 4.4, "mean_bond_length_angstrom": 1.835, "formation_energy_ev_per_atom": -3.152, "static_dielectric_constant": 7.368, "refractive_index": 1.618, "tauc_gap_ev": 6.695, "bulk_modulus_gpa": 60.384, "shear_modulus_gpa": 34.989, "electronic_dielectric_constant": 2.586, "hse06_gap_between_levels_at_gamma_ev": 6.251, "failures": [], "structure_from_the_learned_potential": {"cubic_cell_side_angstrom": 10.996, "positions_angstrom": {"Al": [[4.832, 8.575, 1.215], [1.738, 7.804, 9.284], [6.137, 4.059, 10.441], [6.472, 6.567, 2.564], [7.191, 2.448, 7.969], [7.027, 9.316, 3.472], [1.182, 2.963, 4.78]], "La": [[0.781, 8.851, 3.011], [0.228, 4.393, 2.088], [9.964, 9.781, 10.101], [9.644, 2.76, 10.264], [2.727, 3.318, 10.554]], "O": [[2.544, 0.671, 0.112], [1.0, 4.674, 4.266], [2.485, 2.074, 4.117], [4.218, 0.189, 9.196], [7.662, 3.55, 3.909], [10.157, 10.556, 4.246], [10.486, 5.152, 10.874], [1.259, 3.293, 6.442], [6.461, 0.944, 1.628], [4.601, 4.716, 9.758], [4.542, 2.551, 2.613], [5.36, 9.242, 2.827], [4.598, 9.944, 0.289], [7.012, 5.606, 10.519], [7.956, 9.796, 2.092], [2.617, 4.913, 1.372], [0.777, 3.197, 9.086], [2.39, 9.315, 9.88], [3.879, 0.104, 6.671], [0.109, 0.668, 10.018], [5.289, 6.721, 8.158], [2.817, 9.792, 2.936], [6.403, 7.638, 1.029], [7.657, 3.475, 6.647], [3.492, 7.485, 1.115], [0.669, 8.128, 7.891], [6.607, 3.593, 1.388], [0.77, 2.318, 0.882], [7.374, 7.529, 6.738], [8.696, 0.523, 0.213], [3.474, 4.96, 4.781], [10.877, 2.284, 3.808], [4.707, 2.786, 5.318], [1.092, 9.017, 5.276], [7.359, 3.186, 9.545], [4.063, 4.663, 7.259], [5.566, 1.891, 7.788], [7.094, 7.563, 3.972], [3.004, 8.581, 7.164], [9.223, 1.492, 5.572], [1.727, 6.606, 5.967], [8.918, 7.455, 0.052], [8.687, 1.175, 2.867], [2.831, 2.044, 8.134], [9.5, 10.255, 6.862], [9.156, 3.441, 1.602], [2.362, 6.697, 3.32], [0.241, 1.167, 7.374], [7.652, 10.038, 4.915], [7.115, 8.09, 9.386], [10.805, 6.819, 1.872], [5.995, 5.043, 5.396], [8.691, 1.425, 8.163], [4.882, 5.938, 2.608], [0.359, 7.713, 10.453], [5.553, 9.226, 7.505], [7.874, 5.619, 2.345], [0.331, 10.474, 1.246], [4.971, 2.588, 10.991], [8.479, 5.633, 5.258], [2.747, 6.367, 9.023], [4.404, 9.096, 5.1], [4.641, 0.458, 4.051], [9.377, 8.133, 5.139]], "Si": [[7.347, 7.122, 10.718], [8.057, 7.177, 5.314], [0.928, 0.746, 0.443], [1.25, 2.42, 7.76], [9.187, 9.751, 5.338], [3.408, 10.444, 10.359], [10.402, 6.699, 0.303], [7.992, 0.352, 1.642], [4.185, 1.121, 7.902], [4.12, 5.684, 8.541], [9.686, 0.899, 7.01], [2.114, 5.783, 4.669], [3.374, 6.181, 2.052], [1.528, 8.148, 6.523], [4.06, 1.966, 4.062], [4.573, 4.347, 5.761], [9.747, 1.179, 4.058], [6.343, 7.893, 7.942], [5.593, 2.273, 1.441], [4.148, 9.953, 3.748], [7.884, 4.024, 2.355], [7.471, 4.335, 5.342], [4.202, 9.516, 6.647]]}}, "structure_relaxed_by_dft": {"cubic_cell_side_angstrom": 10.987, "positions_angstrom": {"Al": [[4.826, 8.57, 1.223], [1.73, 7.807, 9.288], [6.128, 4.059, 10.437], [6.468, 6.559, 2.567], [7.186, 2.44, 7.968], [7.036, 9.301, 3.472], [1.186, 2.957, 4.769]], "La": [[0.791, 8.867, 3.002], [0.23, 4.401, 2.086], [9.947, 9.765, 10.03], [9.635, 2.769, 10.255], [2.716, 3.318, 10.548]], "O": [[2.548, 0.677, 0.123], [0.996, 4.671, 4.266], [2.485, 2.057, 4.111], [4.211, 0.176, 9.183], [7.647, 3.535, 3.9], [10.151, 10.55, 4.245], [10.468, 5.158, 10.875], [1.274, 3.29, 6.429], [6.458, 0.932, 1.614], [4.592, 4.718, 9.761], [4.549, 2.548, 2.616], [5.372, 9.222, 2.828], [4.607, 9.94, 0.295], [6.997, 5.606, 10.511], [7.961, 9.772, 2.088], [2.61, 4.899, 1.377], [0.776, 3.192, 9.076], [2.385, 9.31, 9.89], [3.867, 0.109, 6.66], [0.118, 0.648, 10.004], [5.273, 6.727, 8.158], [2.843, 9.775, 2.904], [6.396, 7.633, 1.034], [7.646, 3.462, 6.644], [3.494, 7.468, 1.095], [0.661, 8.15, 7.898], [6.601, 3.583, 1.374], [0.766, 2.324, 0.868], [7.376, 7.518, 6.745], [8.692, 0.509, 0.194], [3.466, 4.975, 4.793], [10.87, 2.281, 3.802], [4.7, 2.786, 5.316], [1.089, 9.056, 5.285], [7.352, 3.186, 9.538], [4.062, 4.655, 7.263], [5.56, 1.893, 7.787], [7.092, 7.549, 3.977], [3.0, 8.578, 7.169], [9.21, 1.495, 5.565], [1.698, 6.628, 5.952], [8.908, 7.457, 0.052], [8.68, 1.168, 2.852], [2.828, 2.039, 8.134], [9.502, 10.247, 6.862], [9.151, 3.432, 1.595], [2.359, 6.695, 3.312], [0.25, 1.163, 7.362], [7.65, 10.024, 4.917], [7.106, 8.093, 9.383], [10.794, 6.828, 1.88], [5.989, 5.042, 5.392], [8.687, 1.422, 8.158], [4.881, 5.918, 2.605], [0.348, 7.719, 10.446], [5.554, 9.23, 7.494], [7.868, 5.613, 2.338], [0.331, 10.479, 1.27], [4.962, 2.58, 10.974], [8.478, 5.616, 5.259], [2.729, 6.362, 9.017], [4.391, 9.078, 5.095], [4.654, 0.451, 4.051], [9.379, 8.118, 5.145]], "Si": [[7.334, 7.124, 10.715], [8.054, 7.162, 5.317], [0.927, 0.743, 0.444], [1.257, 2.418, 7.749], [9.188, 9.736, 5.336], [3.41, 10.438, 10.362], [10.388, 6.708, 0.312], [7.989, 0.336, 1.627], [4.181, 1.117, 7.898], [4.11, 5.684, 8.541], [9.683, 0.901, 7.001], [2.103, 5.79, 4.668], [3.372, 6.174, 2.049], [1.518, 8.17, 6.524], [4.064, 1.956, 4.059], [4.567, 4.347, 5.761], [9.735, 1.179, 4.048], [6.336, 7.892, 7.937], [5.587, 2.26, 1.433], [4.161, 9.938, 3.74], [7.875, 4.016, 2.346], [7.463, 4.321, 5.336], [4.197, 9.511, 6.641]]}}, "run_times": ["melt and quench on the learned potential PET-MAD-S 1.6 (with VASP's single points, to correct its pressure), 6 runs (99 to 102 atoms): 3,065 to 5,048 s each on 4 vCPUs (Intel Xeon).", "r²SCAN+rVV10 relaxation in VASP, 6 runs (99 to 102 atoms): 400 to 769 s each on 16 vCPUs (AMD EPYC).", "r²SCAN response to a field in VASP, 4 runs (99 to 102 atoms): 812 to 1,872 s each on 16 vCPUs (AMD EPYC, Intel Xeon).", "r²SCAN+rVV10 force constants in VASP, 4 runs (99 to 102 atoms): 610 to 1,129 s each on 16 vCPUs (AMD EPYC).", "r²SCAN+rVV10 elastic constants in VASP, 5 runs (99 to 102 atoms): 826 to 1,366 s each on 16 vCPUs (AMD EPYC, Intel Xeon).", "HSE06 levels in VASP, 4 runs (99 to 102 atoms): 158 to 233 s each on 16 vCPUs (AMD EPYC, Intel Xeon).", "r²SCAN optical spectrum in VASP, 4 runs (99 to 102 atoms): 458 to 784 s each on 16 vCPUs (AMD EPYC, Intel Xeon).", "r²SCAN response to a field in VASP (again, by damped steps, as the Born charges had missed their sum rule) (99 atoms): 1,349 s on 16 vCPUs (Intel Xeon).", "r²SCAN+rVV10 elastic constants in VASP, with no result: 1,420 s on 16 vCPUs (Intel Xeon)."]}